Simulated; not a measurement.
{"formula": "Ca2LaNi3Pt6", "space_group": "R-3m", "property": "magnetocrystalline anisotropy and orbital moments", "method": {"name": "r²SCAN with spin–orbit coupling, in the projected form, by second variation, summed by tetrahedra", "program": "dft", "known_error": "On 20 ferromagnetic metals in our tests, given their measured structures and orders, it had the measured easy direction for 16 and the anisotropy constant within a factor of two for 10, but another order can reverse its sign. r²SCAN has no unique form for spins that can tilt. On 60 random magnets with small cells, in the DFT code but with smearing, older PAW data and coarser k-meshes, the spin–orbit part in its multicollinear form, which we trust less, differed from the projected form's by a median of 21%, and had the other sign for 6. In the projected form, second variation came within 10% of self-consistent runs for 56 of the 58 of those that had both."}, "notes": ["With so heavy an element, second variation can be a third off a self-consistent result.", "The anisotropy is for 0 K, and includes the dipolar energy. We haven't tested the orbital moments against measurements.", "An element's sites are numbered as they come in the structure.", "The remaining notes are on the crystal's structure and ground state.", "r²SCAN can give a metal moments that are too large, or that the real one lacks, and can choose the wrong order."], "structure": {"cell": {"a": 5.383, "c": 24.789}, "sites": [["Ca", "6c", 0, 0, 0.1429], ["La", "3a", 0, 0, 0], ["Ni", "3b", 0, 0, 0.5], ["Ni", "6c", 0, 0, 0.3328], ["Pt", "18h", 0.1667, 0.8333, 0.251]], "relaxed_in": "r²SCAN", "starting_structure": "a calculated one from the Open Quantum Materials Database"}, "values": {"anisotropy_constant_MJ_per_m3": 0.85, "anisotropy_energy_meV_per_magnetic_atom": 0.37, "easy_axis": "c", "direction_is_clear_of_the_k_point_error": true, "spin_magnetisation_T": 0.1, "orbital_moments_μB": {"spins along c": {"La": -0.008, "Ni1": 0.017, "Ni2": 0.028, "Pt": 0.019}, "spins along a": {"La": 0.001, "Ni1": 0.011, "Ni2": 0.014, "Pt": 0.033}}}, "ground_state": {"method": "r²SCAN", "program": "dft", "energy_above_hull_meV_per_atom": 30, "magnetic_order": "ferromagnetic"}, "notes_on_the_results": {"notes": ["Spin–orbit coupling is added to the collinear state by second variation. In r²SCAN the spin moments within atomic spheres are La −0.04, Ni1 0.38, Ni2 0.53, Pt 0.11 μB.", "The easy axis is c. Spins at right angles to it, along a, cost 0.366 meV per magnetic atom more, so K = 0.85 MJ/m³, to within about 0.14 from the k-points and how they are summed.", "In meV per magnetic atom, the energy along a less that along c is made of +0.357 from spin–orbit coupling in second variation with smearing, +0.008 from removing the smearing and +0.001 from the dipolar fields between the atoms (without a sample's shape). Half the change in each element's spin–orbit energy is Ca +0.001, La +0.003, Ni +0.020, Pt +0.330. That splits what two elements cause together equally between them, and would add up to the first part if second order were exact.", "Orbital moments are means over a site's atoms, projected on orthogonalised (Löwdin) atomic orbitals, in second variation, and positive where parallel to the atom's spin.", "The anisotropy field 2|K|/M would be 22.0 T and the hardness 10.67, but no field, magnetic hardness or energy product is given as a value where μ₀M is under 0.2 T.", "The dipolar part is summed over the spin density of the run without spin–orbit coupling. It leaves out each atom's field on itself, taking an atom to be all the points that lie nearest to it.", "In its projected form, r²SCAN sees the spin density only along the direction that is being tested, so a tilt of the spins away from that direction has no exchange field.", "The finest k-mesh has 5,292 points. The directions' energies are summed on it by tetrahedra, which have no smearing but converge more slowly with the k-mesh. The density, the spin and orbital moments and the elements' shares have a Gaussian smearing of 0.1 eV. The PAW data and the cutoff, of 627 eV, are the defaults of the DFT code."]}, "run_times": {"this_property": ["r²SCAN single point (12 atoms, 196 k-points, spin-polarised): 34 s on 4 vCPUs (Intel Xeon).", "NumPy and SciPy, dipolar sum over the spin density: 7 s on 4 vCPUs (Intel Xeon).", "r²SCAN single point with force-theorem magnetic anisotropy, continued from the converged state, 2 runs (12 atoms, 196 k-points, spin-polarised): 5.4 min (1,568-point k-mesh for the non-self-consistent bands) and 13 min (5,292-point k-mesh for the non-self-consistent bands) on 4 vCPUs (Intel Xeon).", "Together these used 76 vCPU-minutes."]}}